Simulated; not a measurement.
{"material": "MoCo2B4", "structure_type": "space group Immm", "space_group": "Immm (71)", "method": "Plane-wave PAW DFT, on a perfect, fully ordered crystal. r²SCAN, PBEsol and RPBE each relaxed it at 0 K within its space group, and searched its primitive cell for a lower electronic or magnetic state. Each keeps its own lattice. The main method is r²SCAN, whose lattice and moments any further method takes, with no such search. Spin–orbit coupling is left out unless it's named. The linearised Boltzmann equation was solved with harmonic phonons and their couplings from density-functional perturbation theory. It leaves out thermal expansion, anharmonicity, defects, and scattering by other electrons or by spins. A mean resistivity is that of the mean conductivity. A mean free path is the Fermi surface's ρλ over the resistivity, unless it's weighted by the current.", "lab_check": "This method missed its lab check. At room temperature the main method differed from the measured phonon-limited resistivities of 10 compounds by a factor of 1.6 on average (7 too low). Studies of one compound can differ by 70%. It differed from 16 less certain values, most of which include defects' resistance, by a factor of 1.9 on average (15 too low).", "conventional_cell_by_method": {"r²SCAN": {"a_A": 3.0121, "b_A": 3.0446, "c_A": 12.3658}, "PBEsol": {"a_A": 3.0055, "b_A": 3.0304, "c_A": 12.3468}, "RPBE": {"a_A": 3.0401, "b_A": 3.0822, "c_A": 12.5071}}, "primitive_cell_in_r²SCAN": {"vectors_A": [[-1.506, 1.5223, 6.1829], [1.506, -1.5223, 6.1829], [1.506, 1.5223, -6.1829]], "fractional_sites": [["Mo", 0.0, 0.0, 0.0], ["Co", 0.1856, 0.6856, 0.5], ["Co", 0.8144, 0.3144, 0.5], ["B", 0.425, 0.425, 0.0], ["B", 0.575, 0.575, 0.0], ["B", 0.3477, 0.8477, 0.5], ["B", 0.6523, 0.1523, 0.5]]}, "by_method": {"r²SCAN": {"resistivity_uohm_cm": {"295 K": {"along a": 10.8, "along b": 8.83, "along c": 14.7, "mean": 11.0}, "373 K": {"along a": 14.8, "along b": 12.3, "along c": 20.3, "mean": 15.1}, "673 K": {"along a": 29.5, "along b": 25.2, "along c": 41.0, "mean": 30.6}}, "at_295_K": {"mean_free_path_nm": {"along a": 12.9, "along b": 12.8, "along c": 15.0}, "current_weighted_mean_free_path_nm": {"along a": 14.8, "along b": 14.3, "along c": 16.1}}, "on_the_0_K_Fermi_surface": {"electron_phonon_coupling": 0.181, "transport_coupling": {"along a": 0.172, "along b": 0.213, "along c": 0.18}, "log_mean_phonon_meV": 35.1, "squared_plasma_energy_eV2": {"along a": 14.8, "along b": 21.1, "along c": 11.1}}}, "PBEsol": {"resistivity_uohm_cm": {"295 K": {"along a": 9.99, "along b": 8.55, "along c": 13.9, "mean": 10.4}, "373 K": {"along a": 13.7, "along b": 11.9, "along c": 19.1, "mean": 14.3}, "673 K": {"along a": 27.4, "along b": 24.5, "along c": 38.6, "mean": 29.1}}, "at_295_K": {"mean_free_path_nm": {"along a": 13.6, "along b": 13.4, "along c": 15.6}, "current_weighted_mean_free_path_nm": {"along a": 15.6, "along b": 15.0, "along c": 16.9}}, "on_the_0_K_Fermi_surface": {"electron_phonon_coupling": 0.172, "transport_coupling": {"along a": 0.16, "along b": 0.198, "along c": 0.168}, "log_mean_phonon_meV": 35.2, "squared_plasma_energy_eV2": {"along a": 14.8, "along b": 20.1, "along c": 10.9}}}, "RPBE": {"resistivity_uohm_cm": {"295 K": {"along a": 11.7, "along b": 9.95, "along c": 15.8, "mean": 12.0}, "373 K": {"along a": 15.9, "along b": 13.7, "along c": 21.6, "mean": 16.5}, "673 K": {"along a": 31.6, "along b": 28.0, "along c": 43.3, "mean": 33.2}}, "at_295_K": {"mean_free_path_nm": {"along a": 12.1, "along b": 11.8, "along c": 13.8}, "current_weighted_mean_free_path_nm": {"along a": 13.9, "along b": 13.2, "along c": 14.9}}, "on_the_0_K_Fermi_surface": {"electron_phonon_coupling": 0.175, "transport_coupling": {"along a": 0.166, "along b": 0.205, "along c": 0.174}, "log_mean_phonon_meV": 33.2, "squared_plasma_energy_eV2": {"along a": 13.4, "along b": 18.5, "along c": 10.2}}}, "r²SCAN with spin–orbit coupling": {"resistivity_uohm_cm": {"295 K": {"along a": 10.9, "along b": 8.92, "along c": 15.0, "mean": 11.1}, "373 K": {"along a": 14.9, "along b": 12.4, "along c": 20.7, "mean": 15.3}, "673 K": {"along a": 29.8, "along b": 25.5, "along c": 41.6, "mean": 31.0}}, "at_295_K": {"mean_free_path_nm": {"along a": 12.8, "along b": 12.7, "along c": 14.9}, "current_weighted_mean_free_path_nm": {"along a": 14.7, "along b": 14.1, "along c": 16.0}}, "on_the_0_K_Fermi_surface": {"electron_phonon_coupling": 0.182, "transport_coupling": {"along a": 0.172, "along b": 0.213, "along c": 0.18}, "log_mean_phonon_meV": 35.1, "squared_plasma_energy_eV2": {"along a": 14.7, "along b": 20.9, "along c": 10.9}}}}, "mean_resistivity_at_295_K": {"range_across_methods_as_percent_of_their_mean": 15.0, "over_copper's_in_the_same_functional": {"r²SCAN": 6.61, "PBEsol": 6.4, "RPBE": 6.46, "r²SCAN with spin–orbit coupling": 6.7}}, "convergence_in_r²SCAN_at_295_K": {"meshes": {"electrons": [25, 25, 25], "phonons": [5, 5, 5], "scattering": [20, 20, 20]}, "compared_with": "only a scattering mesh of half the divisions", "largest_change_of_the_resistivity_along_an_axis_percent": -0.3}, "run_times": ["relaxation of the crystal, with no result as it ran out of memory, 3 runs: 437 to 923 s each on 32 vCPUs (AMD EPYC 9755, Intel Xeon).", "r²SCAN relaxation of the crystal, with a search for lower electronic states, in the DFT code (7 atoms): 117 s on one H100.", "PBEsol relaxation of the crystal, with a search for lower electronic states, in the DFT code (7 atoms): 91 s on one H100.", "RPBE relaxation of the crystal, with a search for lower electronic states, in the DFT code (7 atoms): 82 s on one H100.", "r²SCAN phonons and phonon-limited resistivity, in the DFT code, 2 runs (7 atoms): 10,062 to 16,318 s each on 32 vCPUs (AMD EPYC 9755, Intel Xeon).", "PBEsol phonons and phonon-limited resistivity, in the DFT code, 2 runs (7 atoms): 6,273 to 8,781 s each on 32 vCPUs (AMD EPYC 9755, Intel Xeon).", "RPBE phonons and phonon-limited resistivity, in the DFT code, 2 runs (7 atoms): 221 to 247 s each on one H100.", "phonons and phonon-limited resistivity in the DFT code, with no result as it passed its time limit, 2 runs: 43,204 s each on 32 vCPUs (Intel Xeon).", "r²SCAN with spin–orbit coupling phonons and phonon-limited resistivity, in the DFT code, 2 runs (7 atoms): 5,363 to 5,529 s each on one H100."]}